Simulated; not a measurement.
{"material": "amorphous Fe₇₃B₁₄Si₁₃", "nominal_atomic_percent": {"B": 14.0, "Fe": 73.0, "Si": 13.0}, "how_its_cells_were_made": "The learned potential PET-OMat-S 1.0 cooled 4 melts of about 100 atoms (starting temperature 2500 to 2700 K) at 68 to 74 K/ps, with its pressure corrected to DFT's, to 45% of their starting temperature, and then to 300 K in a few ps. VASP, in r²SCAN at one k-point, with collinear spin from a ferromagnetic start, then relaxed each glass's atoms and volume at 0 K. So fast a quench leaves more disorder than a real glass has, and the composition may really crystallise or unmix.", "cell": "Number 2 of 4. One cell's values scatter about the glass's.", "atoms_in_the_cell": {"B": 14, "Fe": 73, "Si": 13}, "structure": {"method": "A learned potential's quench, relaxed in r²SCAN by VASP.", "cubic_cell_side_angstrom": 10.314, "positions_angstrom": {"B": [[9.9, 9.35, 0.65], [3.02, 1.21, 1.81], [9.99, 8.29, 7.79], [1.42, 1.86, 1.94], [5.71, 1.57, 0.03], [2.91, 8.48, 8.66], [0.38, 2.17, 0.62], [9.3, 5.55, 6.56], [0.15, 1.47, 3.14], [8.23, 0.46, 7.94], [1.02, 4.22, 4.25], [7.88, 3.32, 8.63], [4.88, 8.99, 1.22], [0.48, 2.98, 9.38]], "Fe": [[1.12, 6.3, 5.1], [8.28, 3.62, 6.01], [1.93, 0.67, 3.66], [9.75, 10.1, 4.06], [6.24, 3.54, 9.85], [8.41, 8.94, 2.12], [3.39, 6.56, 8.78], [8.07, 8.97, 7.03], [1.7, 8.34, 6.9], [9.64, 7.57, 5.93], [9.41, 7.15, 0.89], [3.0, 7.19, 2.96], [10.2, 0.71, 9.44], [0.09, 3.42, 2.47], [1.89, 3.82, 0.94], [3.74, 9.56, 4.87], [0.7, 6.37, 7.86], [2.27, 1.93, 9.99], [1.43, 0.06, 0.89], [1.43, 8.64, 4.39], [3.41, 7.31, 5.38], [6.46, 2.19, 4.65], [5.62, 4.23, 5.73], [4.9, 3.52, 3.46], [7.49, 6.24, 5.6], [2.9, 8.48, 0.36], [7.85, 8.73, 4.62], [8.67, 6.83, 8.33], [5.02, 0.81, 2.68], [6.07, 0.01, 8.38], [10.17, 10.2, 7.15], [8.38, 9.22, 9.56], [1.45, 2.12, 7.57], [6.01, 4.99, 1.58], [0.73, 4.21, 6.34], [9.41, 5.03, 4.39], [8.22, 0.89, 5.78], [0.29, 2.13, 5.2], [2.39, 0.05, 8.42], [5.03, 6.28, 6.76], [5.96, 10.3, 5.47], [7.46, 6.73, 3.13], [3.91, 4.62, 10.22], [5.2, 6.1, 3.8], [3.06, 4.95, 4.57], [5.68, 8.64, 3.08], [4.36, 8.81, 7.19], [9.31, 2.18, 7.71], [2.05, 4.28, 8.69], [8.67, 2.43, 3.7], [0.79, 8.41, 9.48], [7.12, 5.02, 7.7], [4.11, 0.34, 0.23], [4.96, 8.49, 9.53], [8.5, 4.77, 1.92], [4.27, 2.22, 8.84], [3.44, 3.17, 6.39], [6.58, 10.18, 0.96], [9.08, 0.92, 1.51], [3.24, 9.47, 2.46], [5.76, 6.05, 9.44], [2.09, 6.28, 0.52], [0.91, 5.71, 2.58], [8.94, 3.12, 0.14], [0.06, 5.1, 0.11], [6.9, 7.5, 0.76], [2.47, 3.03, 3.31], [6.9, 2.45, 1.89], [4.37, 2.75, 1.23], [6.45, 2.32, 7.36], [7.61, 1.45, 9.63], [0.94, 8.3, 1.95], [9.6, 4.41, 8.3]], "Si": [[1.81, 0.29, 5.95], [3.51, 4.95, 2.24], [2.7, 5.52, 6.8], [4.03, 1.65, 4.66], [6.49, 7.7, 7.98], [4.75, 4.35, 8.04], [4.22, 0.87, 6.96], [7.94, 5.34, 10.04], [7.11, 4.37, 3.82], [5.77, 7.96, 5.38], [4.51, 6.85, 0.99], [7.35, 0.38, 3.34], [9.71, 7.45, 3.55]]}}, "density": {"method": "The volume that VASP's r²SCAN gave after the learned potential's quench.", "known_error": "Against 31 measured amorphous metals it was 3% high on average, and its root-mean-square error in a change was 9%.", "g_per_cm3": 6.95}}